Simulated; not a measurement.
{"formula": "KBeTiS3", "space_group": "Cmcm", "property": "band gap", "method": {"name": "HSE06, without phonons or spin–orbit coupling", "program": "dft", "known_error": "In our tests on 44 magnetic insulators of 3d metals, HSE06 missed the measured gap, mostly an edge of absorption, by 0.7 eV on average, and was usually too wide."}, "notes": ["The least direct gap is taken within one spin.", "HSE06's band edges were sought on its k-mesh, at points where the ground state's bands lie at or near their edges, and where its own levels pointed to a narrower gap. So a place that symmetry doesn't fix is usually taken from those bands, and is only rough.", "HSE06 can hold up moments and open a false gap in a compound that is really a metal, as many with one d electron or a mixed valence are.", "Coordinates of k are in the reciprocal axes of the conventional cell.", "The remaining notes are on the crystal's structure and ground state.", "r²SCAN can give a metal moments that are too large, or that the real one lacks, and can choose the wrong order."], "caution": "The crystal's structure or ground state is in some doubt; see the notes after the results.", "structure": {"cell": {"a": 3.583, "b": 14.049, "c": 9.643}, "sites": [["K", "4c", 0, 0.2588, 0.25], ["Be", "4c", 0, 0.5349, 0.25], ["Ti", "4a", 0, 0, 0], ["S", "4c", 0, 0.9456, 0.25], ["S", "8f", 0, 0.3856, 0.5666]], "relaxed_in": "r²SCAN", "starting_structure": "a calculated one from the Open Quantum Materials Database"}, "values": {"band_gap_eV": 1.6, "gap_type": "indirect, but nearly direct", "valence_top_at": "near k = (0, 0, 0.19)", "conduction_bottom_at": "zone-boundary point k = (0, 1, 0)", "least_direct_gap_eV": 1.62, "least_direct_gap_at": "near k = (0, 0, 0.11)", "sizes_of_the_largest_moments_within_atomic_spheres_μB": {"Ti": 0.81}}, "ground_state": {"method": "r²SCAN", "program": "dft", "energy_above_hull_meV_per_atom": 32, "band_gap_eV": 0.0, "magnetic_order": "ferromagnetic", "kind_of_order_is_decided_in_this_method": false}, "notes_on_the_results": {"notes": ["Both edges belong to the majority spin.", "The structure was relaxed as a metal's, since r²SCAN leaves it no gap.", "The remaining notes are on the crystal's structure and ground state.", "The magnetic order is undecided, since an order that lay near or below parallel spins in rougher runs has no final run on this structure.", "A distortion to a lower symmetry strains the crystal by up to 0.3% and shifts atoms by up to 0.03 Å, which is averaged out in the structure that is given.", "The ground state's bands, in r²SCAN, touch or overlap only slightly, and that functional can close a real gap."]}, "run_times": {"this_property": ["HSE06 single point with band energies, 3 runs (12 atoms, 81 k-points, spin-polarised): from 1.7 min (bands at 12 k-points) to 1.8 min (bands at 7 k-points) on 16 vCPUs (Intel Xeon), summing to 5.3 min."]}}